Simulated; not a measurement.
{"formula": "BaLaO2Cl", "space_group": "P4mm", "property": "spin–orbit splittings at the band edges", "method": {"name": "r²SCAN with spin–orbit coupling", "program": "dft", "known_error": "In our tests on 11 semiconductors with no atom heavier than tellurium, r²SCAN's split-off energies were typically 5% under the measured ones (in Carrier and Wei, arXiv:cond-mat/0403409), while its gaps are usually too narrow, and its spin splittings have had only one test against measurement (Sakano et al., arXiv:1205.3005)."}, "notes": ["The bands, and so the gap, were made self-consistent with spin–orbit coupling, with no atom moved.", "Coordinates of k are in the reciprocal axes of the conventional cell.", "The remaining notes are on the crystal's structure and ground state.", "The gap in r²SCAN+rVV10 is typically 20 to 30% too narrow, by our tests."], "structure": {"cell": {"a": 4.349, "c": 6.679}, "sites": [["Ba", "1a", 0, 0, 0], ["La", "1b", 0.5, 0.5, 0.3365], ["O", "2c", 0.5, 0, 0.2152], ["Cl", "1b", 0.5, 0.5, 0.7805]], "relaxed_in": "r²SCAN+rVV10", "starting_structure": "a calculated one from the Alexandria database"}, "values": {"r²SCAN_gap_without_the_coupling_eV": 3.66, "r²SCAN_gap_with_the_coupling_eV": 3.66, "valence_top_at": "near k = (0.5, 0.5, 0.4)", "conduction_bottom_at": "Γ", "valence_spin_splitting_meV": 0, "valence_spin_splitting_coefficient_α_eV_Å": "under 0.05", "conduction_spin_splitting_meV": 0, "conduction_spin_splitting_coefficient_α_eV_Å": "under 0.05"}, "ground_state": {"method": "r²SCAN+rVV10", "program": "dft", "energy_above_hull_meV_per_atom": 81, "magnetic_order": "none"}, "notes_on_the_results": {"notes": ["Without the coupling, neither edge is a threefold level that lies clear of the other bands, so no split-off energy is given.", "Spins at the valence edge: the band's two branches lie within 1 meV of each other. Near A they have no splitting that is linear in k, or one with a coefficient under 0.05 eV Å. The fit gives about 0.026, which is too small to be resolved here.", "Spins at the conduction edge: the band's two branches lie within 1 meV of each other. Near Γ they have no splitting that is linear in k, or one with a coefficient under 0.05 eV Å. The fit gives about 0.025, which is too small to be resolved here."]}, "run_times": {"this_property": ["r²SCAN single point, 2 runs (5 atoms): 8 s (72 k-points) and 9 s (294 k-points) on 4 vCPUs (Intel Xeon).", "r²SCAN single point with band energies, 2 runs (5 atoms, 72 k-points): 9 s (bands at 14 k-points) and 13 s (bands at 63 k-points) on 4 vCPUs (Intel Xeon).", "r²SCAN+SOC single point with band energies (5 atoms, 72 k-points, with a search for the band edges over many further k-points): 23 s on 16 vCPUs (Intel Xeon).", "Together these used 8.7 vCPU-minutes."]}}